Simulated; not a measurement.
{"formula": "K3Hg(NO2)4(NO3)", "space_group": "Pnma", "property": "relaxed structure and formation energy", "method": {"name": "r²SCAN", "program": "dft", "known_error": "On oxides and halides in our tests, it missed measured formation enthalpies by 0.07 eV per atom and volumes by 1% on average. Its competing phases and elements may have used any of our builds. Put on one zero, their energies agreed within 0.13 meV per atom in nine of ten, but about one magnetic run in fifty ended in another state."}, "notes": ["The values with spin–orbit coupling rest on a further run, with no atom moved. All the others leave it out.", "The hull is built from a list of measured and predicted phases of these elements, in the same method. Most of those were relaxed by a learned potential and then loosely by DFT, which in a few left the potential's cell as it was.", "A label such as K1 counts that element's sites, in the structure's order.", "The formation energy is relative to bcc K, solid Hg, N₂ molecules and O₂ molecules.", "Our list of phases has no other structure of this formula, so none was compared.", "The gap in r²SCAN is typically 20 to 30% too narrow, by our tests."], "structure": {"cell": {"a": 12.07, "b": 10.631, "c": 9.317}, "sites": [["K", "4c", 0.0194, 0.25, 0.096], ["K", "8d", 0.1985, 0.502, 0.4401], ["Hg", "4c", 0.0928, 0.25, 0.6871], ["N", "4c", 0.2511, 0.25, 0.2399], ["N", "4c", 0.3409, 0.25, 0.6631], ["N", "4c", 0.4639, 0.25, 0.084], ["N", "8d", 0.0386, -0.0005, 0.7987], ["O", "4c", 0.0679, 0.25, 0.4232], ["O", "4c", 0.2977, 0.25, 0.3597], ["O", "4c", 0.4146, 0.25, 0.9669], ["O", "8d", 0.025, 0.0265, 0.67], ["O", "8d", 0.0798, 0.085, 0.8745], ["O", "8d", 0.2138, 0.6506, 0.1704], ["O", "8d", 0.2261, 0.1477, 0.1811]], "relaxed_in": "r²SCAN", "before_relaxation": {"source": "a measured one from the Crystallography Open Database", "space_group": "Pnma", "cell": {"a": 12.12, "b": 10.58, "c": 9.28}, "sites": [["K", "4c", 0.0176, 0.25, 0.1021], ["K", "8d", 0.1983, 0.5046, 0.4384], ["Hg", "4c", 0.0923, 0.25, 0.6879], ["N", "4c", 0.2492, 0.25, 0.237], ["N", "4c", 0.3413, 0.25, 0.6496], ["N", "4c", 0.4701, 0.25, 0.0881], ["N", "8d", 0.0406, 0.0036, 0.7959], ["O", "4c", 0.076, 0.25, 0.4362], ["O", "4c", 0.298, 0.25, 0.3618], ["O", "4c", 0.4184, 0.25, 0.9718], ["O", "8d", 0.0211, 0.0296, 0.6702], ["O", "8d", 0.0776, 0.0851, 0.8729], ["O", "8d", 0.2188, 0.6521, 0.1725], ["O", "8d", 0.2232, 0.1496, 0.1753]]}}, "values": {"formation_energy_eV_per_atom": -0.756, "energy_above_hull_meV_per_atom": 107, "cohesive_energy_eV_per_atom": 3.67, "band_gap_eV": 2.89, "gap_is_direct": true, "least_direct_gap_eV": 2.89, "density_g_per_cm3": 3.13, "volume_Å3_per_atom": 14.94, "magnetic_order": "none", "formation_energy_with_spin_orbit_eV_per_atom": -0.754, "band_gap_with_spin_orbit_eV": 2.88, "least_direct_gap_with_spin_orbit_eV": 2.88, "dimensions_of_bonding": 3, "is_polar": false, "nearest_neighbours_Å": {"N–O": 1.24, "Hg–O": 2.48, "K–O": 2.71}, "neighbours": {"K1": "6 O at 2.71 to 3.10 Å and 5 N at 2.91 to 3.24 Å [1 more N at 3.58 Å]", "K2": "10 O at 2.88 to 3.11 Å", "Hg": "8 O at 2.48 to 2.59 Å", "N1": "3 O at 1.25 Å", "N2, N3 and N4": "2 O at 1.24 to 1.26 Å (115 to 116° apart) and 1 K at 2.91 to 3.24 Å", "O1": "1 N at 1.26 Å, 1 Hg at 2.48 Å (N–O–Hg 100°) and 3 K (1 at 3.10 and 2 at 3.11 Å)", "O2 and O7": "1 N at 1.25 Å and 3 K at 2.71 to 3.03 Å", "O3, O4, O5 and O6": "1 N at 1.24 to 1.25 Å, 1 Hg at 2.48 to 2.59 Å (N–O–Hg 95 to 98°) and 2 K at 2.80 to 3.01 Å"}, "shortest_distances_of_other_pairs_Å": {"K–Hg": 3.75}, "lowest_mixture_of_other_formulas": [{"formula": "KNO3", "space_group": "Pnma", "share_of_atoms": 0.75, "formation_energy_eV_per_atom": -1.059, "structure_is_from": "the Materials Project"}, {"formula": "Hg2O(NO3)", "space_group": "P2_1/c", "share_of_atoms": 0.175, "formation_energy_eV_per_atom": -0.387, "structure_is_from": "the Materials Project"}, {"formula": "N2", "space_group": "Pa-3", "share_of_atoms": 0.075, "formation_energy_eV_per_atom": -0.016, "structure_is_from": "the Materials Project"}], "energy_above_that_mixture_meV_per_atom": 107}, "measured": ["Measured at an unlisted temperature: a = 12.120 Å, b = 10.580 Å and c = 9.280 Å (Hall and Holland, Inorganica Chimica Acta 3, 235, 1969; COD 1531510). The relaxed volume is 0.5% larger. In the measured cell, the relaxed fractional coordinates put every atom within 0.16 Å of its measured place.", "Measured: volume 14.87 Å³/atom (diffraction).", "Measured: volume 15.33 Å³/atom (diffraction)."], "notes_on_the_results": {"notes": ["DFT reaches this structure both by itself and after a learned potential has taken the relaxation's first steps. No distortion of lower symmetry was looked for, except any that an order of spins or orbitals brings, so the crystal may be unstable against one.", "Through its 8 O, Hg shares edges with 4 N. Through its 3 O, N1 shares no corner. Through their 2 O, N2 to N4 each share an edge with 1 Hg. That count leaves out K.", "The relaxed crystal is itself among the listed phases, one from the Materials Project, and the Materials Project or the COD lists a sample in its space group.", "No moments survive from a start with parallel spins.", "The band gap is direct, at Γ."]}, "run_times": {"relaxation_and_ground_state": ["The learned potential PET-MAD, first guess at the structure, which DFT may not use (80 atoms): 32 s on 4 vCPUs (AMD EPYC).", "r²SCAN single point, 4 runs (80 atoms): from 15 s (8 k-points, spin-polarised) to 29 s (36 k-points) on 16 vCPUs, summing to 86 s.", "r²SCAN relaxation, 2 runs (80 atoms, 8 k-points): 41 s (10 steps) and 77 s (12 steps) on 16 vCPUs (Intel Xeon).", "r²SCAN single point with band energies, 2 runs (80 atoms, 8 k-points): 38 s (bands at 16 k-points) and 2.8 min (bands at 47 k-points) on 16 vCPUs (Intel Xeon).", "r²SCAN+SOC single point with band energies, 2 runs (80 atoms, 8 k-points, bands at 15 k-points): 97 s to 3.1 min each on 16 vCPUs (Intel Xeon).", "Together these used 3.1 vCPU-hours."]}}